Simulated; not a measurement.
{"formula": "AcNpN3", "space_group": "R-3c", "property": "band gap", "method": {"name": "HSE06, without phonons or spin–orbit coupling", "program": "dft", "known_error": "We have no test on such magnets, and in our tests on four magnetic dioxides of actinides HSE06 missed the measured gap by 0.3 eV on average."}, "notes": ["Spin–orbit coupling, which is left out, splits a partly filled f shell, and may change this gap markedly.", "Coordinates of k are in the reciprocal axes of the conventional cell.", "The remaining notes are on the crystal's structure and ground state.", "A partly filled 5f shell has several states in r²SCAN, and a calculation can end in one that is up to 0.1 eV per atom above the lowest, with another gap and another ranking of the magnetic orders.", "The ground state's moments on neptunium are the spins alone, without the orbital moments that spin–orbit coupling brings. The real moments on neptunium, and their order, may be quite different, or they may vanish.", "r²SCAN puts the filled 5f levels of neptunium too high and the empty ones too low, so the real gap may be much wider than r²SCAN's.", "r²SCAN can choose the wrong magnetic order, or give one to a crystal that really has none."], "structure": {"cell": {"a": 6.058, "c": 14.615}, "sites": [["Ac", "6a", 0, 0, 0.25], ["Np", "6b", 0, 0, 0], ["N", "18e", 0.4423, 0, 0.25]], "relaxed_in": "r²SCAN", "starting_structure": "a guess, made by putting other elements into another crystal's structure, and relaxing or resizing it with learned potentials"}, "values": {"band_gap_eV": 1.77, "gap_type": "indirect", "valence_top_at": "zone-boundary point k = (0, 0.5, 1)", "conduction_bottom_at": "Γ", "least_direct_gap_eV": 1.87, "least_direct_gap_at": "Γ", "band_gap_with_spin_orbit_eV": null}, "ground_state": {"method": "r²SCAN", "program": "dft", "energy_above_hull_meV_per_atom": 0, "band_gap_eV": 1.16, "band_gap_with_spin_orbit_eV": 0.43, "magnetic_order": "antiferromagnetic"}, "notes_on_the_results": {"notes": ["HSE06 with spin–orbit coupling isn't set up here for magnets. The change that the coupling makes in r²SCAN would leave a gap of 1.04 eV, but what it does to this partly filled shell there needn't hold in HSE06."]}, "run_times": {"this_property": ["HSE06 single point with band energies, 2 runs (10 atoms, 50 k-points, bands at 2 k-points, spin-polarised): 2.8 to 3.9 min each on 16 vCPUs (AMD EPYC).", "PBEsol+U single point, 2 runs (10 atoms, 16 k-points, spin-polarised): 9 to 10 s each on 4 vCPUs (Intel Xeon).", "PBEsol+U search for the lowest filling of the orbitals (10 atoms, 16 k-points, spin-polarised, light settings): 18 s on 4 vCPUs (Intel Xeon).", "Together these used 1.8 vCPU-hours."]}}